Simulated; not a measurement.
{"formula": "Zr2IrZn", "space_group": "Amm2", "property": "plasma frequency and Fermi velocity", "method": {"name": "r²SCAN", "program": "The DFT code and BoltzTraP2 26.3.1", "known_error": "In our tests on 28 metals, its plasma frequencies missed the measured ones by 13% in the median and were mostly too high, most of all in the magnets Fe and FeSn, at 1.7 and 2.6 times the measured."}, "notes": ["BoltzTraP2 interpolated the bands from 1120 irreducible k-points. The sums over the Fermi surface are at 300 K, without spin–orbit coupling. The plasma frequency is Drude's, unscreened. All electrons are taken to have one mean free path λ, which isn't calculated. Correlations that make electrons heavier are left out."], "caution": "The crystal's structure or ground state is in some doubt; see the notes after the results.", "structure": {"cell": {"a": 4.192, "b": 3.442, "c": 10.333}, "sites": [["Zr", "2a", 0, 0, 0], ["Zr", "2b", 0.5, 0, 0.288], ["Ir", "2a", 0, 0, 0.7338], ["Zn", "2b", 0.5, 0, 0.5666]], "relaxed_in": "r²SCAN", "starting_structure": "a calculated one from the Alexandria database"}, "values": {"plasma_frequency_eV": 2.79, "rms_fermi_velocity_1e5_m_per_s": 3.08, "resistivity_times_mean_free_path_1e-16_ohm_m2": 21.2, "lowest_plasma_frequency_eV": 1.71, "highest_plasma_frequency_eV": 3.75, "resistivity_times_mean_free_path_along_best_axis_1e-16_ohm_m2": 12.8, "resistivity_times_mean_free_path_along_worst_axis_1e-16_ohm_m2": 44.3}, "ground_state": {"method": "r²SCAN", "program": "dft", "energy_above_hull_meV_per_atom": 63, "magnetic_order": "none"}, "notes_on_the_results": {"notes": ["The plasma frequency is 3.75 eV along b, 2.51 along c and 1.71 along a, with a root mean square of 2.79. On their own k-mesh, these sums have 0.58 states per eV and atom at the Fermi level.", "The resistivity times λ is 12.8 × 10⁻¹⁶ Ω m² along b, 24.5 along c and 44.3 along a, with a harmonic mean of 21.2.", "The remaining notes are on the crystal's structure and ground state.", "The crystal lies 63 meV per atom above another structure of this formula, one from Alexandria in space group P2_1/m."]}, "run_times": {"this_property": ["r²SCAN single point with band energies, 4 runs (4 atoms, 576 k-points): from 26 s (bands at 478 k-points) to 49 s (bands at 320 k-points) on 4 vCPUs (Intel Xeon), summing to 2.6 min.", "r²SCAN single point with band energies (4 atoms, 576 k-points, bands at 1,120 k-points): 16 s on 16 vCPUs (Intel Xeon).", "BoltzTraP2, band interpolation and Boltzmann transport, 3 runs (4 atoms, 3 bands): from 3 s (192 irreducible k-points) to 6 s (1,120 irreducible k-points) on 4 vCPUs (Intel Xeon), summing to 13 s.", "Together these used 16 vCPU-minutes."]}}